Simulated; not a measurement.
{"material": "amorphous Si₀.₈Sm₀.₂O₁.₉ on 4H-SiC", "family": "amorphous insulators on GaN and silicon carbide", "design": {"channel": "4H-SiC", "host": "Si", "guest": "Sm", "share": 0.2, "nitrogen": 0}, "what": "band alignment of amorphous Si₀.₈Sm₀.₂O₁.₉ on 4H-SiC(0001)", "method": "The line-up is the mean of 10 stacks in r²SCAN, and the insulator's edges are the median of 6 vibrating cells in dielectric-dependent PBE0. All were quenched with the learned potential PET-MAD. The channel's edges are HSE06's, with spin–orbit coupling. The code is our DFT code, but for the channel's lattice and spin–orbit shift and the permittivity, which are VASP's. The interfaces are abrupt, with no interlayer. A stack has a gap if r²SCAN gives it over 0.3 eV at its one k-point. The others are averaged in, and the barriers are unsound if they are the majority. The optical permittivity is from r²SCAN in VASP.", "check_against_measurements": {"summary": "Barriers for holes were compared with 18 photoemission values from three groups, mostly of simple oxides on GaN. A change of insulator within one group's values was 0.63 eV off, against 1.03 eV for predicting no change, but among the metal oxides alone it was hardly better than predicting no change. Barriers for electrons failed the same check (1.6 eV off, no better than no change), and oxynitrides, the interface's own dipole and the other properties are unchecked.", "properties": {"barrier for holes": {"bar": "missed, with an error in a change of 0.63 eV, where 0.5 was allowed and predicting no change gives 1.03", "least_change_taken_as_resolved": "0.65 eV"}}, "failed": {"barrier for electrons": "an error in a change of 1.63 eV, against a bar of 0.50 and 1.60 for predicting no change"}}, "known_limit": "Against 12 measured cases on GaN and SiC, ten of this method's conduction edges were within about 0.8 eV, as often high as low. MgO's was about 3 eV too low, and that of an oxide of Al and Ti 1.5 eV too high. So a change in the barrier for electrons between insulators was no better than predicting none. Where our DFT code holds a lanthanide's 4f shell in the core, it uses pslibrary's PAW files with an added f projector. That projector was set by agreement with VASP, so a repeat in VASP isn't wholly independent.", "caveats": ["The learned potential treated Sm as Y. DFT has Sm with its 4f shell in the core, so the edges leave out any 4f levels.", "By our own rule, a cell is partly crystallised if its cations' strongest Bragg peak is over half a perfect crystal's. Glassy ones have 0.15 to 0.4 of it, and some lie between.", "The hybrid's gaps of these glasses can miss those of real films by about 2 eV either way. Silica's is 9.9 eV against a measured 8.9 (Afanas'ev and Stesmans, 2000), and MgO's barriers on GaN are 2.3 eV for holes and 0.1 for electrons, against a measured 1.2 and 2.8 (Supardan and colleagues, 2019)."], "against_photoemission": "This very pair wasn't compared. In the check's SiO₂ on 4H-SiC, the insulator's conduction edge over the channel's valence edge is 0.13 eV above one group's measured value, and the barrier for holes is 0.88 eV above one group's measured value. This design may miss by another amount.", "percent_of_stacks_with_a_gap": 100.0, "channel_gap_ev": 3.137, "values": {"electron_barrier_ev": 2.348, "hole_barrier_ev": 2.708, "insulator_gap_ev": 8.193, "density_g_cm3": 3.104, "optical_permittivity": 2.392}, "standard_errors_of_sampling": {"electron_barrier_ev": 0.14, "hole_barrier_ev": 0.159, "insulator_gap_ev": 0.089, "density_g_cm3": 0.018, "optical_permittivity": 0.012}, "partly_crystallised_but_counted_with_the_rest": {"stacks": "0 of 10", "cells_of_the_glass": "0 of 6"}, "definitions": "The barrier for holes is the channel's valence edge less the insulator's, and that for electrons is the insulator's conduction edge less the channel's. By our own rule, the glass's valence edge passes over one filled level for every 20 anions, which in oxides usually puts it 0.2 to 0.7 eV under the highest, and with nitrogen can put it further. Its conduction edge passes over up to as many empty levels that are spread over fewer than ten atoms.", "run_times": ["r²SCAN and HSE06 on the channel's crystal in our DFT code (8 atoms): 8 s on 16 vCPUs (Intel Xeon).", "melt, quench and vibrations of the glass with PET-MAD, 6 runs (116 atoms): 2,537 to 2,732 s each on 4 vCPUs (AMD EPYC).", "r²SCAN relaxation of the glass in our DFT code, 6 runs (116 atoms): 136 to 487 s each on 16 vCPUs (AMD EPYC, Intel Xeon).", "levels of the glass in our DFT code, once with HSE06 and twice with dielectric-dependent PBE0, 6 runs (116 atoms): 236 to 790 s each on 16 vCPUs (AMD EPYC, Intel Xeon).", "melt and quench of the insulator on the channel with PET-MAD, 10 runs (296 atoms): 778 to 2,028 s each on 16 vCPUs (AMD EPYC, Intel Xeon).", "r²SCAN relaxation of the stack in our DFT code, 10 runs (392 atoms): 199 to 335 s each on 16 vCPUs (AMD EPYC, Intel Xeon)."]}